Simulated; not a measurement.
{"formula": "Zn17In2", "space_group": "R-3m", "property": "plasma frequency and Fermi velocity", "method": {"name": "r²SCAN", "program": "The DFT code and BoltzTraP2 26.3.1", "known_error": "In our tests on 28 metals, its plasma frequencies missed the measured ones by 13% in the median and were mostly too high, most of all in the magnets Fe and FeSn, at 1.7 and 2.6 times the measured."}, "notes": ["BoltzTraP2 interpolated the bands from 4075 irreducible k-points. The sums over the Fermi surface are at 300 K, without spin–orbit coupling. The plasma frequency is Drude's, unscreened. All electrons are taken to have one mean free path λ, which isn't calculated. Correlations that make electrons heavier are left out."], "values": {"plasma_frequency_eV": 6.97, "rms_fermi_velocity_1e5_m_per_s": 10.3, "resistivity_times_mean_free_path_1e-16_ohm_m2": 11.0, "lowest_plasma_frequency_eV": 6.42, "highest_plasma_frequency_eV": 7.23, "resistivity_times_mean_free_path_along_best_axis_1e-16_ohm_m2": 10.4, "resistivity_times_mean_free_path_along_worst_axis_1e-16_ohm_m2": 12.4}, "structure": {"cell": {"a": 9.185, "c": 12.528}, "sites": [["Zn", "6c", 0, 0, 0.1075], ["Zn", "9d", 0.5, 0, 0.5], ["Zn", "18f", 0.2885, 0, 0], ["Zn", "18h", 0.1639, 0.8361, 0.4794], ["In", "6c", 0, 0, 0.3472]], "relaxed_in": "r²SCAN", "starting_structure": "a calculated one from the Alexandria database"}, "ground_state": {"method": "r²SCAN", "program": "dft", "energy_above_hull_meV_per_atom": 71, "magnetic_order": "none"}, "notes_on_the_results": {"notes": ["The plasma frequency is 7.23 eV in the ab plane and 6.42 along c, with a root mean square of 6.97. On their own k-mesh, these sums have 0.28 states per eV and atom at the Fermi level.", "The resistivity times λ is 10.4 × 10⁻¹⁶ Ω m² in the ab plane and 12.4 along c, with a harmonic mean of 11.0."]}, "run_times": {"this_property": ["r²SCAN single point with band energies, 13 runs (19 atoms, 175 k-points): from 14 s (bands at 35 k-points) to 3.5 min (bands at 1,359 k-points) on 16 vCPUs, summing to 18 min.", "BoltzTraP2, band interpolation and Boltzmann transport, 5 runs (19 atoms, 9 bands): from 9 s (35 irreducible k-points) to 29 s (1,353 irreducible k-points) on 4 vCPUs (AMD EPYC), summing to 86 s.", "BoltzTraP2, band interpolation and Boltzmann transport (19 atoms, 9 bands, 4,075 irreducible k-points): 74 s on 32 vCPUs (AMD EPYC).", "Together these used 5.5 vCPU-hours."]}}